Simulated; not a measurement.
{"formula": "PdPtAuZn", "space_group": "F-43m", "property": "plasma frequency and Fermi velocity", "method": {"name": "r²SCAN", "program": "The DFT code and BoltzTraP2 26.3.1", "known_error": "In our tests on 28 metals, its plasma frequencies missed the measured ones by 13% in the median and were mostly too high, most of all in the magnets Fe and FeSn, at 1.7 and 2.6 times the measured."}, "notes": ["BoltzTraP2 interpolated the bands from 120 irreducible k-points. The sums over the Fermi surface are at 300 K, without spin–orbit coupling. The plasma frequency is Drude's, unscreened. All electrons are taken to have one mean free path λ, which isn't calculated. Correlations that make electrons heavier are left out."], "structure": {"cell": {"a": 6.264}, "sites": [["Pd", "4a", 0, 0, 0], ["Pt", "4b", 0.5, 0.5, 0.5], ["Au", "4c", 0.25, 0.25, 0.25], ["Zn", "4d", 0.75, 0.75, 0.75]], "relaxed_in": "r²SCAN", "starting_structure": "a calculated one from the Alexandria database"}, "values": {"plasma_frequency_eV": 5.91, "rms_fermi_velocity_1e5_m_per_s": 8.56, "resistivity_times_mean_free_path_1e-16_ohm_m2": 13.1}, "ground_state": {"method": "r²SCAN", "program": "dft", "energy_above_hull_meV_per_atom": 88, "magnetic_order": "none"}, "notes_on_the_results": {"notes": ["On their own k-mesh, these sums have 0.28 states per eV and atom at the Fermi level."]}, "run_times": {"this_property": ["r²SCAN single point with band energies, 3 runs (4 atoms, 9×9×9 k-mesh): from 7 s (bands at 120 k-points) to 16 s (bands at 320 k-points) on 4 vCPUs (AMD EPYC), summing to 36 s.", "BoltzTraP2, band interpolation and Boltzmann transport, 2 runs (4 atoms, 3 bands): 7 s (120 irreducible k-points) and 8 s (56 irreducible k-points) on 4 vCPUs (Intel Xeon).", "Together these used 3.4 vCPU-minutes."]}}